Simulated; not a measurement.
{"formula": "Sr5ZnGa6S15", "space_group": "Ama2", "property": "spin–orbit splittings at the band edges", "method": {"name": "r²SCAN with spin–orbit coupling", "program": "dft", "known_error": "In our tests on 11 semiconductors with no atom heavier than tellurium, r²SCAN's split-off energies were typically 5% under the measured ones (in Carrier and Wei, arXiv:cond-mat/0403409), while its gaps are usually too narrow, and its spin splittings have had only one test against measurement (Sakano et al., arXiv:1205.3005)."}, "notes": ["The bands, and so the gap, were made self-consistent with spin–orbit coupling, with no atom moved.", "The remaining notes are on the crystal's structure and ground state.", "The gap in r²SCAN is typically 20 to 30% too narrow, by our tests."], "structure": {"cell": {"a": 22.425, "b": 18.333, "c": 6.209}, "sites": [["Sr", "4b", 0.25, 0.1507, 0], ["Sr", "8c", 0.111, 0.365, 0.0829], ["Sr", "8c", 0.112, 0.1484, 0.533], ["Zn", "4a", 0, 0, 0.0684], ["Ga", "4b", 0.25, 0.3055, 0.4685], ["Ga", "4b", 0.25, 0.4682, 0.1266], ["Ga", "8c", 0.0285, 0.1937, 0.0105], ["Ga", "8c", 0.1597, 0.4657, 0.6057], ["S", "4b", 0.25, 0.0058, 0.2698], ["S", "4b", 0.25, 0.1835, 0.5057], ["S", "4b", 0.25, 0.3449, 0.1094], ["S", "8c", 0.0014, 0.0962, 0.8228], ["S", "8c", 0.0051, 0.3039, 0.8559], ["S", "8c", 0.0834, 0.0027, 0.3034], ["S", "8c", 0.1289, 0.2013, 0.0522], ["S", "8c", 0.1582, 0.3428, 0.5858], ["S", "8c", 0.1677, 0.018, 0.7752]], "relaxed_in": "r²SCAN", "starting_structure": "a calculated one from the Open Quantum Materials Database"}, "values": {"r²SCAN_gap_without_the_coupling_eV": 3.01, "r²SCAN_gap_with_the_coupling_eV": 2.99, "valence_top_at": "Γ", "conduction_bottom_at": "Γ", "valence_spin_splitting_meV": 0, "valence_spin_splitting_coefficient_α_eV_Å": 0.1, "conduction_spin_splitting_meV": 0, "conduction_spin_splitting_coefficient_α_eV_Å": "under 0.05"}, "ground_state": {"method": "r²SCAN", "program": "dft", "energy_above_hull_meV_per_atom": 28, "magnetic_order": "none"}, "notes_on_the_results": {"notes": ["Without the coupling, neither edge is a threefold level that lies clear of the other bands, so no split-off energy is given.", "Spins at the valence edge: the band's two branches lie within 1 meV of each other. Near Γ they part by 2αk, with a linear coefficient α of 0.10 eV Å along [0 1 0] and next to nothing across it. The spins keep mostly to one axis, along [1 0 0]. Their component along it makes up 100% of their squared length, with each direction of k weighted by its splitting squared. Rashba's pattern makes up 50% of the spins' squared length, with the same weights.", "Spins at the conduction edge: the band's two branches lie within 1 meV of each other. Near Γ they have no splitting that is linear in k, or one with a coefficient under 0.05 eV Å. The fit gives about 0.007, which is too small to be resolved here."]}, "run_times": {"this_property": ["r²SCAN+SOC single point with band energies (54 atoms, 12 k-points, with a search for the band edges over many further k-points): 17 min on 16 vCPUs (Intel Xeon)."]}}